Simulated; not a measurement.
{"formula": "RbF", "space_group": "Fm-3m", "property": "relaxed structure and ground state", "method": {"name": "vdW-DF-cx", "program": "VASP 6.6.1", "in_general": "The crystal is relaxed with density functional theory in VASP, a plane-wave PAW code, using vdW-DF-cx, a nonlocal van der Waals functional, with spin. DFT starts from a learned potential's guess (PET-MAD or PET-OMat) where that lies near the starting structure, and from the starting structure too where the guess goes far. A few collinear magnetic orders are tried wherever a moment survives, and the relaxation keeps the starting symmetry unless such an order lowers it. All this is at 0 K, for perfectly ordered crystals, without zero-point energy, spin–orbit coupling or a Hubbard U. VASP gives the energies, forces and stresses, and our own optimiser moves the atoms and the cell, with the stress corrected for the finite cutoff."}, "structure": {"cell": {"a": 5.655}, "sites": [["Rb", "4a", 0, 0, 0], ["F", "4b", 0.5, 0.5, 0.5]], "relaxed_in": "vdW-DF-cx", "starting_structure": "a measured one from the Crystallography Open Database", "before_relaxation": {"space_group": "Fm-3m", "cell": {"a": 5.64}, "sites": [["Rb", "4a", 0, 0, 0], ["F", "4b", 0.5, 0.5, 0.5]]}}, "values": {"volume_Å3_per_atom": 22.61, "density_g_per_cm3": 3.84, "formation_energy_eV_per_atom": -2.756, "band_gap_eV": 5.84, "least_direct_gap_eV": 5.93, "magnetic_order": "none"}, "measured": ["Measured at an unlisted temperature: a = 5.640 Å (Wyckoff, Crystal Structures, volume 1, 1963; COD 9008708). The relaxed volume is 0.8% larger."], "notes_on_the_results": {"notes": ["Relaxed RbF: space group Fm-3m, 2 atoms in the primitive cell, 22.61 Å³ per atom, 3.84 g/cm³", "Neighbours: Rb has 6 F at 2.83 Å [RbF₆ octahedron]. F has 6 Rb at 2.83 Å. The shortest Rb–Rb distance is 4.00 Å.", "Formation energy: −2.756 eV per atom, from bcc Rb (space group Im-3m) and F₂ molecules.", "Magnetism: no moments survive from a start with parallel spins.", "Band gap (vdW-DF-cx): 5.84 eV, indirect, from X to Γ. The least direct gap is 5.93 eV, at Γ."]}, "run_times": {"this_calculation": ["VASP, vdW-DF-cx single point, 2 runs (2 atoms): 13 s (5×5×5 k-mesh, spin-polarised, light settings) and 22 s (432 k-points) on 16 vCPUs (AMD EPYC).", "The learned potential PET-OMat, finite-difference Hessian to precondition DFT's relaxation (2 atoms): 9 s on 4 vCPUs (AMD EPYC).", "VASP, vdW-DF-cx relaxation (2 atoms, 5×5×5 k-mesh, 3 steps): 27 s on 16 vCPUs (AMD EPYC).", "VASP, vdW-DF-cx single point with band energies (2 atoms, 6×6×6 k-mesh, bands at 80 k-points): 15 s on 16 vCPUs (AMD EPYC).", "Together these used 21 vCPU-minutes."]}}